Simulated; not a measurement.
{"molecule": "Ga(NMe3)", "what": "How (trimethylamine)gallium ionises, takes up an electron and breaks into ions, in the gas", "formula": "C3H9GaN", "ligands": {"NMe3": "trimethylamine"}, "about": "Each species is calculated as one molecule in vacuum, in its lowest form found. Molecules are chosen to fill series, and some have never been made.", "series": ["The ions of M(NMe3), in the gas", "The ions of GaL (L neutral), in the gas", "The ions of GaHₙ(NMe3), in the gas", "The ions of GaMeₙ(NMe3), in the gas", "The ions of GaClₙ(NMe3), in the gas", "Ions by the loss of NMe3 from M(NMe3), in the gas", "Ions by the loss of L from GaL (L neutral), in the gas", "Ions by the loss of NMe3 from GaHₙ(NMe3), in the gas", "Ions by the loss of NMe3 from GaMeₙ(NMe3), in the gas", "Ions by the loss of NMe3 from GaClₙ(NMe3), in the gas"], "method": {"program": "PySCF 2.15.1, with density fitting. Our own code converges most of its orbitals, by direct minimisation, moves the atoms, and does some of its sums in a faster order.", "structures": "Relaxed in ωB97X-D3(BJ) and def2-TZVP (def2-SVP on C and H past 12 atoms), with core potentials beyond Kr, and with diffuse s and p functions for an anion. Differences of its forces gave the harmonic vibrations. Hirshfeld's charges and spins rest on spherical, spin-restricted Hartree–Fock atoms in their ground configurations, with fractional fillings.", "search": "A neutral's shapes, conformers and spins were searched with the learned potential OrbMol-v2, and then with DFT. Each ion was relaxed in its likely spins, first in def2-SVP, from the neutral's structure, from forms that the potential proposed and, with up to 8 atoms, from stretched and bent ones. It's the lowest form that any start reached, even if its bonds changed. Other isomers weren't searched for, and may lie lower.", "energies": "Differences of single points on those structures, with all electrons and scalar relativity (X2C), in x2c-TZVPPall with diffuse s, p and d functions (on H, x2c-TZVPall with a diffuse s). Each electronic state is the lowest found in ωB97X-D3(BJ), and the other methods start from it. Open shells are unrestricted, and so is a singlet where that was found to lower it. The main method is ωB97M-V, whose VV10 term is added after convergence, and B2GP-PLYP is a double hybrid. Each species has the spin that is lowest in ωB97M-V, unless all three other functionals put another lower. PBE0, and r²SCAN more so, tend to spread a hole or an extra electron too widely, which makes such ions too stable. An anion counts only if it holds its electron, in ωB97M-V and at its own structure, since the energy of one that doesn't depends on the basis.", "CCSD(T)": "On BHandHLYP's determinant of the same state, in x2c-QZVPPall with diffuse s to f functions (on H, x2c-TZVPPall with diffuse s and p). The empty orbitals are cut to the natural ones with fillings over about 10⁻⁴, and MP2 adds the rest. The valence is correlated, with the outer core of groups 1 to 12 and the filled d shell of groups 13 and 14. It isn't extrapolated to a complete basis.", "shared_terms": "Every method's value includes the same spin–orbit shift, from two-component X2C with Boettger's screening, in a split-valence basis, with 30% exact and 70% non-collinear Slater exchange, whose spin part is scaled where a transition metal's spin would otherwise change. In tests that scaling itself lowered a state by up to 0.14 eV (2% of an ionisation energy), and which states had it isn't recorded. The shift can also miss much of a degenerate level's lowering, which matters most in small radicals of heavy metals. Adiabatic values and thresholds are for 0 K, with the same unscaled zero-point energies. Vertical ones have none. An affinity is positive where the anion lies below the neutral.", "neutrals_whose_search_was_refined_in_PBE0-D3(BJ)_in_dft": ["NMe3"]}, "checks_against_measurements": ["On 58 measured vertical ionisation energies of main-group molecules (all closed-shell, and mostly halides, hydrides and organics), ωB97M-V is off by a mean of 0.14 eV (1.3%), which passes the limit of 3% that was set beforehand, as do its trends. It had no case like this one, so this counts as unchecked.", "On 34 measured adiabatic ionisation energies of main-group molecules (mostly small hydrides, halides and alkyls, and none of Ga, In, Sn or Zn), ωB97M-V is off by a mean of 0.16 eV (1.6%), which passes the limit of 3% that was set beforehand, as do its trends. It had no case like this one, so this counts as unchecked.", "On 16 measured thresholds of dissociative ionisation (of halomethanes, three hydrides and three carbonyls), ωB97M-V is off by a mean of 0.25 eV (2.1%), which passes the limit of 3% that was set beforehand, as do its trends. It had no case like this one, so this counts as unchecked.", "Vertical affinities and the other thresholds have no check of their own."], "check_of_the_search": "120 of these molecules, of up to 25 atoms, were drawn at random and calculated again from other starts, with twice the search. Of 63 main-group ones, 59 kept their ionisation energies and adiabatic affinity within 0.05 eV (about 0.5% of an ionisation energy), and in 1 a value changed by over 0.2 eV or only one search found the ion. Of 57 with a transition metal, 54 kept their ionisation energies and adiabatic affinity within 0.05 eV (about 0.5% of an ionisation energy), and in none a value changed by over 0.2 eV or only one search found the ion.", "check_in_a_second_code": "Psi4 1.11 repeated ωB97M-V's single points for 56 small molecules drawn at random, from its own first guess and with no search for the electronic state. Of 99 adiabatic ionisation energies and affinities, 88 agree within 0.02 eV (about 0.2% of an ionisation energy, or 1% of an affinity), and 9 differ by over 0.1 eV. In 8 of those Psi4's total energies are the higher, as they would be if it stopped in a higher state. The median difference is 0.3 meV. ", "doubts": ["One determinant may give only part of the spin–orbit lowering of the free Ga⁻, so thresholds that produce it may be too high."], "ionisation": {"vertical_ionisation_energy": {"eV": {"ωB97M-V": 4.72, "PBE0-D3(BJ)": 4.8, "r²SCAN-D4": 4.92, "B2GP-PLYP-D3(BJ)": 4.71, "CCSD(T)": 4.77}, "agreement": "They agree on its sign, and span 0.21 eV (4% of ωB97M-V's).", "of_which_eV": {"spin–orbit": 0.02}}, "adiabatic_ionisation_energy": {"eV": {"ωB97M-V": 4.66, "PBE0-D3(BJ)": 4.76, "r²SCAN-D4": 4.85, "B2GP-PLYP-D3(BJ)": 4.64, "CCSD(T)": 4.7}, "agreement": "They agree on its sign, and span 0.21 eV (5% of ωB97M-V's).", "of_which_eV": {"zero-point": 0.01, "spin–orbit": 0.02}}, "the_ion's_relaxation_from_the_neutral's_structure_in_ωB97M-V_eV": -0.07, "the_orbital_that_is_emptied_in_ωB97M-V": {"percent_on": {"Ga 4p": 93, "beyond the free atoms' filled and partly filled shells": 6}, "rms_radius_Å": 2.1, "without_that_electron_it_is_a": "singlet"}}, "attachment": {"notes": ["At the neutral's structure, Ga(NMe3)⁻ isn't bound in these calculations, so no vertical affinity is given.", "The lowest form found of Ga(NMe3)⁻ doesn't hold its electron in ωB97M-V.", "With its dipole of 4.0 D in ωB97M-V, the neutral may hold an electron very weakly at its own structure, farther out than these bases reach."]}, "breaking": {"a_threshold_is": "The least energy that an electron has to bring, for two parts at rest in their lowest forms. An ion can appear later than that, since no barrier or rate of breaking is calculated, and attachment happens only at the molecule's resonances, which aren't calculated either. A negative threshold means that the step gives out energy. To break a bond into neutrals or an ion pair, an electron usually has to excite the molecule first, which can take several eV more than the energy given. Only the breaks that are listed were calculated, and another, such as one within a ligand or the loss of H2 or HX, may need less.", "breaks": [{"parts": [{"species": "Ga", "name": "gallium atom", "spins": {"Ga": "doublet", "Ga⁺": "singlet", "Ga⁻": "triplet"}, "in_ωB97M-V_eV": {"adiabatic ionisation energy": 5.92, "adiabatic electron affinity": 0.18}}, {"species": "NMe3", "name": "trimethylamine", "spins": {"NMe3": "singlet", "NMe3⁺": "doublet"}, "in_ωB97M-V_eV": {"adiabatic ionisation energy": 7.72}, "notes": ["No form of NMe3⁻ was found that holds its electron and lies less than 1 eV above NMe3, in ωB97X-D3(BJ) and without zero-point energy."]}], "thresholds": [{"bond dissociation energy at 0 K": "Ga(NMe3) → Ga + NMe3", "eV": {"ωB97M-V": 0.43, "PBE0-D3(BJ)": 0.55, "r²SCAN-D4": 0.58, "B2GP-PLYP-D3(BJ)": 0.57, "CCSD(T)": 0.51}, "agreement": "They agree on its sign, and span 0.15 eV (35% of ωB97M-V's).", "of_which_eV": {"zero-point": -0.04, "spin–orbit": -0.04}}, {"dissociative ionisation": "e⁻ + Ga(NMe3) → Ga⁺ + NMe3 + 2 e⁻", "eV": {"ωB97M-V": 6.35, "PBE0-D3(BJ)": 6.59, "r²SCAN-D4": 6.74, "B2GP-PLYP-D3(BJ)": 6.51, "CCSD(T)": 6.48}, "agreement": "They agree on its sign, and span 0.39 eV (6% of ωB97M-V's).", "of_which_eV": {"zero-point": -0.04, "spin–orbit": 0.02}, "dissociation_energy_of_Ga(NMe3)⁺_into_these_in_ωB97M-V_eV": 1.69}, {"dissociative ionisation": "e⁻ + Ga(NMe3) → Ga + NMe3⁺ + 2 e⁻", "eV": {"ωB97M-V": 8.16, "PBE0-D3(BJ)": 8.11, "r²SCAN-D4": 8.05, "B2GP-PLYP-D3(BJ)": 8.27, "CCSD(T)": 8.32}, "agreement": "They agree on its sign, and span 0.27 eV (3% of ωB97M-V's).", "of_which_eV": {"zero-point": -0.08, "spin–orbit": -0.04}, "dissociation_energy_of_Ga(NMe3)⁺_into_these_in_ωB97M-V_eV": 3.5}, {"dissociative attachment": "e⁻ + Ga(NMe3) → Ga⁻ + NMe3", "eV": {"ωB97M-V": 0.26, "PBE0-D3(BJ)": 0.22, "r²SCAN-D4": 0.16, "B2GP-PLYP-D3(BJ)": 0.39, "CCSD(T)": 0.25}, "agreement": "They agree on its sign, and span 0.23 eV (88% of ωB97M-V's).", "of_which_eV": {"zero-point": -0.04, "spin–orbit": 0.01}}, {"ion pair": "e⁻ + Ga(NMe3) → Ga⁻ + NMe3⁺ + e⁻", "eV": {"ωB97M-V": 7.98, "PBE0-D3(BJ)": 7.78, "r²SCAN-D4": 7.63, "B2GP-PLYP-D3(BJ)": 8.09, "CCSD(T)": 8.07}, "agreement": "They agree on its sign, and span 0.46 eV (6% of ωB97M-V's).", "of_which_eV": {"zero-point": -0.08, "spin–orbit": 0.01}}]}], "notes": ["In ωB97M-V the lowest dissociative ionisation here is e⁻ + Ga(NMe3) → Ga⁺ + NMe3 + 2 e⁻, at 6.35 eV. It's the lowest in the other methods too."]}, "structures": [{"species": "Ga(NMe3)", "spin": "doublet", "⟨S²⟩_in_ωB97M-V": 0.75, "spins_relaxed": ["doublet", "quartet"], "starts_relaxed": {"by the learned potential": 66, "by DFT": 2}, "in_ωB97X-D3(BJ)": {"parts": [{"part": "Ga", "count": 1, "Hirshfeld_charge_e": -0.17, "Hirshfeld_spin": 0.88}, {"part": "NMe3", "count": 1, "distances_Å": {"Ga–N": 2.354}, "Hirshfeld_charge_e": 0.17, "Hirshfeld_spin": 0.12}], "zero_point_energy_eV": 3.331, "atoms_Å": "Ga 0.000 0.000 0.000; C 2.868 0.867 1.051; N 2.069 1.113 -0.149; C 1.864 2.544 -0.372; C 2.660 0.471 -1.322; H 3.878 1.315 0.968; H 2.360 1.300 1.926; H 2.960 -0.216 1.212; H 1.222 2.688 -1.252; H 1.353 2.982 0.498; H 2.825 3.074 -0.525; H 2.004 0.629 -2.192; H 3.663 0.876 -1.553; H 2.748 -0.611 -1.140"}}, {"species": "Ga(NMe3)⁺", "spin": "singlet", "starts_relaxed": {"by the learned potential": 14, "by DFT": 2}, "in_ωB97X-D3(BJ)": {"parts": [{"part": "Ga", "count": 1, "Hirshfeld_charge_e": 0.55}, {"part": "NMe3", "count": 1, "distances_Å": {"Ga–N": 2.161}, "Hirshfeld_charge_e": 0.44}], "zero_point_energy_eV": 3.345, "atoms_Å": "Ga 0.000 0.000 0.000; C 2.737 0.665 0.928; N 1.938 0.909 -0.291; C 1.724 2.354 -0.511; C 2.557 0.273 -1.473; H 3.740 1.111 0.834; H 2.234 1.113 1.799; H 2.848 -0.417 1.091; H 1.092 2.506 -1.400; H 1.226 2.795 0.366; H 2.683 2.873 -0.669; H 1.923 0.433 -2.358; H 3.552 0.703 -1.672; H 2.670 -0.808 -1.299"}}], "run_times": ["search over shapes, conformers and spins, with the learned potential OrbMol-v2 (14 atoms): 65 s on 4 vCPUs (AMD EPYC).", "ωB97X-D3(BJ) relaxations of a neutral species, with its vibrations, and its single points in four functionals and with spin–orbit coupling, and its ions at that structure, its Hartree–Fock orbitals and its dipole in small fields, in PySCF, 3 runs (1 to 14 atoms): 36 to 1,209 s each on 4 vCPUs (AMD EPYC, Intel Xeon).", "CCSD(T) in a quadruple-zeta basis, in PySCF, 3 runs (14 atoms): 194 to 1,682 s each on 16 vCPUs (AMD EPYC).", "search over the ions' shapes, conformers and spins, with the learned potential OrbMol-v2, 2 runs (13 to 14 atoms): 41 to 59 s each on 4 vCPUs (AMD EPYC).", "ωB97X-D3(BJ) relaxations of a cation, with its vibrations, and its single points in four functionals and with spin–orbit coupling, in PySCF, 3 runs (1 to 14 atoms): 10 to 472 s each on 4 vCPUs (AMD EPYC, Intel Xeon).", "ωB97X-D3(BJ) relaxations of an anion, in PySCF, 2 runs (13 to 14 atoms): 129 to 1,505 s each on 4 vCPUs (AMD EPYC).", "CCSD(T) in a quadruple-zeta basis, in PySCF, 3 runs (1 atoms): 9 to 18 s each on 4 vCPUs (AMD EPYC).", "ωB97X-D3(BJ) relaxations of an anion, with its vibrations, and its single points in four functionals and with spin–orbit coupling, in PySCF (1 atoms): 19 s on 4 vCPUs (AMD EPYC).", "CCSD(T) in a quadruple-zeta basis, in PySCF, 2 runs (13 atoms): 190 to 281 s each on 8 vCPUs (AMD EPYC, Intel Xeon)."]}